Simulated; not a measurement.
{"formula": "BiNiNbO5", "space_group": "P-1", "property": "orbital make-up of the electronic states", "method": {"name": "r²SCAN+U (U = 2.4 eV on Ni), with Löwdin's projections of the states", "program": "our DFT code", "known_error": "In our tests on eleven compounds of Cr to Ni, VASP's U, which acts on other orbitals than our DFT code's, gave the d states 1 to 9 points more of the valence edge, in one made the lowest empty state another band's, and moved the d states' centre up by up to 0.4 eV and the anion's p down by up to 0.6 in the five where those were compared, while another choice of orbitals often changes a share by 10 to 60% of itself."}, "notes": ["Our DFT code projects the states on free atoms' orbitals, made orthogonal by Löwdin's method, and our own script averages over energy, so counts and shares are approximate.", "A shell's centre is the mean energy of the middle 80% of its filled states, over all its element's atoms, and its marks are the means around their 10% and 90% points. Its count includes its share of the bonds, so a formally empty shell has one too.", "What a shell has below the lowest energy that is counted, as in the 2s bands of N, O and F, is left out, so its count can be short.", "Energies are from the valence-band top, and states are counted down to −12 eV, or −17 for Bi 6s. A shell may have gaps between its marks, so its centre is a mean and needn't be a level. Weight in a distant band can pull a mark far out, and the centre too.", "The U lowers the filled states of the shell that it acts on and raises the empty ones, so these figures depend on its size.", "The shares of the highest filled and the lowest empty state are means over any states that are degenerate with them. Those within 0.3 eV can differ, since a flatter band nearby can outweigh that state.", "The rest of the states lies in shells that aren't named, such as most elements' outer s, or in no orbital, as between the atoms. Most metals' empty p shells aren't projected on, so their neighbours' counts and shares take in part of that weight.", "These states are calculated without spin–orbit coupling, which would split Bi 6p.", "The remaining notes are on the crystal's structure and ground state.", "In our tests on oxides of divalent Mn or Ni, the gap in r²SCAN with a U was mostly too narrow, by up to 1.8 eV.", "With spin–orbit coupling a gap in r²SCAN+U is usually too narrow, so it needn't be nearer the real one than the gap without.", "r²SCAN+U can choose the wrong magnetic order, or give one to a crystal that really has none."], "caution": "The crystal's structure or ground state is in some doubt; see the notes after the results.", "values": {"filled_shells": {"Bi 6s": {"electrons_per_atom": 1.7, "centre_eV": -8.27, "lower_mark_eV": -9.9, "upper_mark_eV": -1.4}, "Bi 6p": {"electrons_per_atom": 1.4, "centre_eV": -3.56, "lower_mark_eV": -5.3, "upper_mark_eV": -1.0}, "Ni 3d": {"electrons_per_atom": 8.2, "centre_eV": -2.39, "lower_mark_eV": -5.0, "upper_mark_eV": -0.7}, "Nb 4d": {"electrons_per_atom": 2.7, "centre_eV": -3.6, "lower_mark_eV": -5.1, "upper_mark_eV": -1.7}, "O 2p": {"electrons_per_atom": 4.9, "centre_eV": -2.67, "lower_mark_eV": -4.9, "upper_mark_eV": -0.8}}, "shares_within_0.3_eV_of_the_valence_band_top_percent": {"O 2p": 64, "Ni 3d": 22, "Bi 6s": 6, "Bi 6p": 5, "Nb 4d": 1, "the rest": 2}, "shares_within_0.3_eV_of_the_conduction_band_bottom_percent": {"Bi 6p": 28, "Ni 3d": 27, "Nb 4d": 20, "O 2p": 12, "Bi 6s": 2, "the rest": 11}, "shares_of_the_highest_filled_state_percent": {"O 2p": 61, "Ni 3d": 19, "Bi 6s": 10, "Bi 6p": 7, "Nb 4d": 1, "the rest": 2}, "shares_of_the_lowest_empty_state_percent": {"Bi 6p": 32, "Nb 4d": 25, "Ni 3d": 18, "O 2p": 10, "Bi 6s": 3, "the rest": 12}}, "structure": {"cell": {"a": 5.277, "b": 6.916, "c": 7.211, "alpha": 111.46, "beta": 106.23, "gamma": 94.67}, "sites": [["Bi", "2i", 0.0965, 0.2581, 0.037], ["Ni", "2i", 0.3354, 0.871, 0.757], ["Nb", "2i", 0.3315, 0.3045, 0.6012], ["O", "2i", 0.0643, 0.2767, 0.3554], ["O", "2i", 0.2282, 0.1462, 0.7408], ["O", "2i", 0.2683, 0.9964, 0.0515], ["O", "2i", 0.3739, 0.7666, 0.4628], ["O", "2i", 0.4416, 0.5929, 0.7896]], "relaxed_in": "r²SCAN+U (U = 2.4 eV on Ni)", "starting_structure": "a calculated one from the Open Quantum Materials Database"}, "ground_state": {"method": "r²SCAN+U", "program": "our DFT code", "energy_above_hull_meV_per_atom": 75, "magnetic_order": "antiferromagnetic"}, "notes_on_the_results": {"notes": ["The remaining notes are on the crystal's structure and ground state.", "The ground state's band edges weren't searched for again with spin–orbit coupling, so its gap with that may be too wide."]}, "run_times": {"this_property": ["Our DFT code, r²SCAN+U single point with density of states (32 atoms, 48 k-points, 432-point k-mesh for the density of states, spin-polarised): 5.4 min on 16 vCPUs (AMD EPYC)."]}}